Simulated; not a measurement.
{"formula": "C8H7Cl2N3S", "space_group": "P-1", "property": "electric field gradients and quadrupole couplings", "method": {"name": "r²SCAN+rVV10", "program": "dft", "known_error": "In our tests on 74 crystals, 83 quadrupole couplings of various elements lay typically 10% from the measured ones, and within 25% four times in five, though small ones can be far off."}, "notes": ["The gradients are for atoms at rest. Vzz is the tensor's principal value of largest size. A coupling is the size of eQVzz/h, for the isotope's tabulated quadrupole moment Q (Stone, IAEA, INDC(NDS)-0833, 2021). A site's number counts its element's sites in the structure's order.", "Our tests had no ²H, and no ¹⁴N in a molecule. Where water or a CH₃, NH₃ or NH₄ group turns, a measured coupling is an average, and can be far smaller.", "The remaining notes are on the crystal's structure and ground state.", "In a crystal of molecules, the gap in r²SCAN+rVV10 was typically 35 to 45% narrower than by G₀W₀ in our tests."], "caution": "Some of these results are doubtful; see the notes after them.", "values": {"sites": {"C1": {"Vzz_1e21_V_per_m2": 2.61, "asymmetry": 0.61}, "C2": {"Vzz_1e21_V_per_m2": 2.28, "asymmetry": 0.49}, "C3": {"Vzz_1e21_V_per_m2": 1.87, "asymmetry": 0.32}, "C4": {"Vzz_1e21_V_per_m2": 2.99, "asymmetry": 0.19}, "C5": {"Vzz_1e21_V_per_m2": -3.4, "asymmetry": 0.83}, "C6": {"Vzz_1e21_V_per_m2": 2.55, "asymmetry": 0.3}, "C7": {"Vzz_1e21_V_per_m2": 2.13, "asymmetry": 0.32}, "C8": {"Vzz_1e21_V_per_m2": -3.55, "asymmetry": 0.61}, "H1": {"Vzz_1e21_V_per_m2": 3.18, "asymmetry": 0.19, "isotope": "2H", "quadrupole_coupling_size_MHz": 0.22, "highest_NQR_line_MHz": 0.175}, "H2": {"Vzz_1e21_V_per_m2": 2.88, "asymmetry": 0.24, "isotope": "2H", "quadrupole_coupling_size_MHz": 0.199, "highest_NQR_line_MHz": 0.161}, "H3": {"Vzz_1e21_V_per_m2": 3.68, "asymmetry": 0.15, "isotope": "2H", "quadrupole_coupling_size_MHz": 0.254, "highest_NQR_line_MHz": 0.2}, "H4": {"Vzz_1e21_V_per_m2": 2.67, "asymmetry": 0.1, "isotope": "2H", "quadrupole_coupling_size_MHz": 0.185, "highest_NQR_line_MHz": 0.143}, "H5": {"Vzz_1e21_V_per_m2": 2.86, "asymmetry": 0.05, "isotope": "2H", "quadrupole_coupling_size_MHz": 0.198, "highest_NQR_line_MHz": 0.151}, "H6": {"Vzz_1e21_V_per_m2": 2.86, "asymmetry": 0.06, "isotope": "2H", "quadrupole_coupling_size_MHz": 0.198, "highest_NQR_line_MHz": 0.151}, "H7": {"Vzz_1e21_V_per_m2": 2.88, "asymmetry": 0.08, "isotope": "2H", "quadrupole_coupling_size_MHz": 0.199, "highest_NQR_line_MHz": 0.153}, "N1": {"Vzz_1e21_V_per_m2": -7.19, "asymmetry": 0.34, "isotope": "14N", "quadrupole_coupling_size_MHz": 3.55, "highest_NQR_line_MHz": 2.96}, "N2": {"Vzz_1e21_V_per_m2": -8.9, "asymmetry": 0.6, "isotope": "14N", "quadrupole_coupling_size_MHz": 4.4, "highest_NQR_line_MHz": 3.96}, "N3": {"Vzz_1e21_V_per_m2": -10.5, "asymmetry": 0.34, "isotope": "14N", "quadrupole_coupling_size_MHz": 5.21, "highest_NQR_line_MHz": 4.35}, "S": {"Vzz_1e21_V_per_m2": 21.3, "asymmetry": 0.46, "isotope": "33S", "quadrupole_coupling_size_MHz": 35.8, "highest_NQR_line_MHz": 18.5}, "Cl1": {"Vzz_1e21_V_per_m2": 35.1, "asymmetry": 0.15, "Vzz_axis": "towards a neighbouring C", "isotope": "35Cl", "quadrupole_coupling_size_MHz": 69.3, "highest_NQR_line_MHz": 34.8}, "Cl2": {"Vzz_1e21_V_per_m2": 35.0, "asymmetry": 0.13, "Vzz_axis": "towards a neighbouring C", "isotope": "35Cl", "quadrupole_coupling_size_MHz": 69.1, "highest_NQR_line_MHz": 34.7}}}, "structure": {"cell": {"a": 7.823, "b": 8.105, "c": 8.277, "alpha": 100.86, "beta": 102.58, "gamma": 94.2}, "sites": [["C", "2i", 0.1031, 0.2412, 0.4085], ["C", "2i", 0.2056, 0.9062, 0.1289], ["C", "2i", 0.2631, 0.8649, 0.9729], ["C", "2i", 0.2838, 0.9868, 0.8764], ["C", "2i", 0.3033, 0.7021, 0.9126], ["C", "2i", 0.3409, 0.9495, 0.7289], ["C", "2i", 0.3609, 0.6607, 0.7644], ["C", "2i", 0.3787, 0.7861, 0.6742], ["H", "2i", 0.0869, 0.4797, 0.3665], ["H", "2i", 0.0974, -0.016, 0.3878], ["H", "2i", 0.1471, 0.332, 0.2096], ["H", "2i", 0.1895, 0.806, 0.1974], ["H", "2i", 0.2527, 0.1134, 0.9195], ["H", "2i", 0.3541, 0.0452, 0.6556], ["H", "2i", 0.3871, 0.5332, 0.7194], ["N", "2i", 0.1232, 0.3638, 0.3259], ["N", "2i", 0.1315, 0.0845, 0.3369], ["N", "2i", 0.1792, 0.0586, 0.1876], ["S", "2i", 0.0536, 0.2729, 0.6002], ["Cl", "2i", 0.2808, 0.5422, 0.023], ["Cl", "2i", 0.4438, 0.7363, 0.4855]], "relaxed_in": "r²SCAN+rVV10", "starting_structure": "a measured one from the Crystallography Open Database"}, "ground_state": {"method": "r²SCAN+rVV10", "program": "dft", "energy_above_hull_meV_per_atom": 317, "magnetic_order": "none"}, "notes_on_the_results": {"notes": ["By Löwdin's projections, Cl1's p orbital along the axis of Vzz holds 1.28 electrons, and the two across it 1.94 each on average; Cl2's p orbital along the axis of Vzz holds 1.27 electrons, and the two across it 1.93 each on average. These counts move charge from anions to cations, so they compare only between sites with like neighbours, and to about 0.03 electron. In our tests such counts followed large changes of a gradient, but not always those of about 10%.", "Where the asymmetry is near 1, Vzz's sign and axis say little."]}, "run_times": {"this_property": ["r²SCAN+rVV10 single point with electric field gradients (42 atoms, 96 k-points): 30 s on 16 vCPUs (Intel Xeon).", "r²SCAN+rVV10 single point (42 atoms, 96 k-points): 28 s on 16 vCPUs (AMD EPYC).", "Together these used 15 vCPU-minutes."]}}